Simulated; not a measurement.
{"formula": "MgIn2S4", "space_group": "Imma", "property": "relaxed structure and ground state", "method": {"name": "B3LYP", "program": "dft", "in_general": "The crystal is relaxed with density functional theory in a plane-wave PAW code, using B3LYP, a hybrid functional that was fitted to molecules, with a fifth of exact exchange, with spin. DFT starts from a learned potential's guess (PET-MAD or PET-OMat) where that lies near the starting structure, and from the starting structure too where the guess goes far. A few collinear magnetic orders are tried wherever a moment survives, and the relaxation keeps the starting symmetry unless such an order lowers it. All this is at 0 K, for perfectly ordered crystals, without zero-point energy, spin–orbit coupling, a Hubbard U or long-range dispersion forces. Here r²SCAN relaxes each crystal first and searches its magnetic orders. B3LYP then relaxes it again on a coarser k-mesh, and its energy is corrected to the usual mesh by the change that r²SCAN shows between the two. In HSE06, where we tested it, that leaves an error of about 2 meV per atom in an insulator, and up to 20 in a metal. Where both functionals give a crystal no moments and a gap of over 0.15 eV, and r²SCAN shows that the coarser mesh displaces its structure, that is corrected in the same way.", "caveats": ["The real crystal is a cubic spinel that is mostly inverse, with Mg and In mixed on the octahedral sites. This is an ordered model of the wholly inverse one, in Imma, whose a and b axes lie at 45° to the cube's."]}, "values": {"volume_Å3_per_atom": 23.04, "density_g_per_cm3": 3.93, "formation_energy_eV_per_atom": -0.989, "band_gap_eV": 2.01, "least_direct_gap_eV": 2.01, "magnetic_order": "none"}, "structure": {"cell": {"a": 7.749, "b": 7.674, "c": 10.848}, "sites": [["Mg", "4a", 0, 0, 0], ["In", "4c", 0.25, 0.25, 0.25], ["In", "4e", 0, 0.25, 0.6157], ["S", "8h", 0, 0.0125, 0.2412], ["S", "8i", 0.228, 0.25, 0.0084]], "relaxed_in": "B3LYP", "starting_structure": "a guess, made by putting its elements into the structure of NiFe2O4 from the Materials Project", "before_relaxation": {"space_group": "Imma", "cell": {"a": 7.584, "b": 7.587, "c": 10.657}, "sites": [["Mg", "4a", 0, 0, 0], ["In", "4c", 0.25, 0.25, 0.25], ["In", "4e", 0, 0.25, 0.6225], ["S", "8h", 0, 0.0135, 0.2477], ["S", "8i", 0.2404, 0.25, 0.0084]]}}, "notes_on_the_results": {"notes": ["Relaxed MgIn₂S₄: space group Imma, 14 atoms in the primitive cell, 23.04 Å³ per atom, 3.93 g/cm³", "Neighbours: Mg has 6 S (4 at 2.61 and 2 at 2.62 Å) [MgS₆ octahedron, angles 85 to 95°]. In1 has 6 S (2 at 2.63 and 4 at 2.66 Å) [InS₆ octahedron, angles 85 to 95°]. In2 has 4 S (2 at 2.50 and 2 at 2.54 Å) [InS₄ tetrahedron, angles 105 to 115°]. S1 has 3 In (1 at 2.54 and 2 at 2.66 Å) and 1 Mg at 2.62 Å. S2 has 2 In at 2.50 and 2.63 Å and 2 Mg at 2.61 Å. The shortest Mg–Mg distance is 3.84 Å, Mg–In 3.85 Å and In–In 3.87 Å.", "Formation energy: −0.989 eV per atom, from hcp Mg (space group P6_3/mmc), tetragonal In (space group I4/mmm) and orthorhombic S₈ (space group Fddd).", "Magnetism: no moments.", "r²SCAN had relaxed the crystal to 22.25 Å³ per atom.", "Band gap (B3LYP): 2.01 eV, direct, at Γ. On this structure r²SCAN's gap is 1.32 eV, and direct."]}, "run_times": {"this_calculation": ["The learned potential PET-MAD, first guess at the structure, which DFT may not use (14 atoms): 12 s on 4 vCPUs (Intel Xeon).", "r²SCAN single point, 4 runs (14 atoms): from 5 s (16 k-points) to 11 s (5×5×5 k-mesh) on 4 vCPUs (AMD EPYC), summing to 33 s.", "r²SCAN relaxation (14 atoms, 3×3×3 k-mesh, 4 steps): 7 s on 4 vCPUs (AMD EPYC).", "B3LYP relaxation (14 atoms, 16 k-points, 6 steps): 35 s on 16 vCPUs (AMD EPYC).", "r²SCAN single point with band energies (14 atoms, 3×3×3 k-mesh, bands at 54 k-points): 6 s on 16 vCPUs (AMD EPYC).", "r²SCAN single point with band energies, 2 runs (14 atoms, 3×3×3 k-mesh): 7 s (bands at 15 k-points) and 12 s (bands at 33 k-points) on 4 vCPUs (AMD EPYC).", "B3LYP single point with band energies (14 atoms, 48 k-points, bands at 3 k-points): 40 s on 16 vCPUs (AMD EPYC).", "Together these used 26 vCPU-minutes."]}}